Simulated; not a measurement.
{"material": "amorphous SiO₂/largely crystalline HfO₂ with an oxide layer of 75% Sr and 25% Ho", "family": "dipole layers between amorphous silica and largely crystalline hafnia", "design": {"dopant": "Sr", "codopant": "Ho", "share": 25}, "added_cations_1e14_per_cm2": {"Ho": 1.81, "Sr": 5.44}, "method": "Learned potentials made this structure. NEP89 quenched the two films, and PET-MAD relaxed them, and then, with every mass set to 25 u, melted the middle of the stack at 5000 K, held it at 3200 K for 4.5 ps, cooled it to 1400 K in 9 ps and then to 100 K, and relaxed it. r²SCAN in our DFT code at 500 eV (PAW, Γ point, dipole correction) then relaxed it for up to 12 steps, towards 0.12 eV/Å. Atoms tagged 0 stayed where the potentials put them, and those tagged 2 moved as one body. The undoped stacks' and crystalline oxides' values were calculated beforehand in our DFT code, with the same PAW files. A threshold shift is the vacuum step of a blank, which is the same stack with a layer of HfO₂, less this stack's. The learned potential is poor for open 4f shells, so it melted Y in place of Ho, and only the DFT relaxation tells the two apart. There Ho is trivalent, with its 4f electrons held in the core, so their levels are left out of the gap.", "check_against_measurements": "This method missed its check: for six elements, differences between mean shifts were 0.32 V off, where 0.25 was allowed and predicting no change gives 0.44. That supports a large change's direction, and not its size. The other quantities are unchecked. No measured shift was compared for Ho. Measured with Sr alone, in other stacks: the most negative of five caps of unknown dose (Kirsch et al., Applied Physics Letters, 2008), whose shifts were 0.25 to 0.6 V in size (Sivasubramani et al., VLSI Symposium 2007).", "limits": "There is no silicon channel, gate metal or fixed charge, and the layer was put at the interface by hand. The potentials have no explicit long-range electrostatics. PET-MAD's energies favour large dipoles more than r²SCAN's do, so it probably exaggerates differences between layers. The slab's free faces can set its gap. The melt's height is fixed by an assumed volume for each oxide, which the added thickness mostly repeats.", "note": "This is one small glass. Its step scatters from glass to glass by 0.6 to 1.2 V, depending on the layer, so only the mean of many is a prediction. A state's shares are as our DFT code divides it among the atoms, and another division would give other shares.", "caution": "Some of these results are doubtful; see the notes after them.", "zero_of_the_shifts": "The blank only adds HfO₂ to HfO₂, which should shift nothing, yet its vacuum step lies 0.26 ± 0.05 V from that of the stack with no layer, for an unknown cause. So the zero of these shifts is unsure by about that much, and those from the blank were mostly more negative than the measured ones.", "threshold_shift_of_all_cells_V": {"mean": -0.954, "standard_error": 0.081, "cells": 128, "mean_from_the_stack_with_no_layer": -0.689}, "r2SCAN": {"vacuum_step_hafnia_less_silica_eV": -1.719, "slab_gap_eV": 3.381, "highest_filled_state_shares": {"O": 0.92, "Si": 0.04, "Hf": 0.0, "Sr": 0.04, "Ho": 0.0}, "lowest_empty_state_shares": {"O": 0.42, "Si": 0.0, "Hf": 0.57, "Sr": 0.0, "Ho": 0.0}, "threshold_shift_V": 0.629, "largest_force_left_eV_per_angstrom": 0.169, "dopants": {"Ho": {"effective_coordination_number": 5.68, "oxygen_bond_angstrom": 2.293, "share_of_its_oxygens_on_Si": 0.0, "share_of_its_oxygens_on_Hf": 1.0}, "Sr": {"effective_coordination_number": 4.76, "oxygen_bond_angstrom": 2.507, "share_of_its_oxygens_on_Si": 0.69, "share_of_its_oxygens_on_Hf": 0.62}}, "Si_O_Si_bridges": 41, "oxygens_on_one_Si": 14, "O_O_bonds": 0}, "structure_from_the_learned_potentials": {"cell_angstrom": [10.5, 10.5, 29.0], "elements": "O O O Si O O Si Si O O O O O O Si O O Si Si O O O Si O O Si Si Si Si O O O Si Si O O O O O O O O O Si O Si O O O O O O Si Si Si O Si O Si O Si O O Si O Si Si O O O O O O O Hf Hf O O O Hf O O O Hf O Hf Hf O O O O Hf O Hf O O Hf O Hf O Hf O O Hf O Hf O O O O O O Hf O O O O Hf Hf Hf O O O O O Hf O Hf O O O Hf Hf Hf O O Hf O Hf O O O O O Sr O Ho O O Sr Sr O Sr Sr O O Sr Ho O O O", "tags": "01010100010011000111100111110000001010000111001100110011100000001111001121211112211112222111111121111222212212222111221122211112121121122122112111111111111111111", "positions_angstrom": [[1.491, 1.993, 8.661], [3.218, 2.98, 10.44], [9.067, 2.102, 5.156], [7.857, 9.014, 10.791], [9.126, 8.83, 7.313], [9.966, 6.08, 11.93], [10.117, 4.784, 8.037], [3.852, 3.66, 6.324], [1.049, 8.034, 7.38], [8.148, 7.434, 10.46], [8.272, 7.332, 5.313], [5.706, 0.946, 7.882], [7.172, 2.106, 9.69], [10.49, 10.245, 8.703], [5.2, 6.271, 6.939], [8.322, 10.027, 5.118], [3.523, 3.583, 7.885], [1.051, 0.61, 9.514], [3.905, 6.36, 13.048], [4.878, 6.276, 14.293], [10.009, 0.911, 13.4], [2.605, 4.09, 5.412], [10.39, 8.672, 8.316], [1.156, 9.453, 12.644], [4.674, 7.117, 11.726], [6.682, 2.569, 11.213], [0.113, 9.021, 16.174], [9.6, 6.576, 10.468], [1.323, 4.971, 5.787], [8.034, 4.657, 5.509], [4.728, 7.453, 5.933], [4.507, 6.543, 8.386], [7.152, 0.854, 8.634], [3.943, 8.838, 6.229], [2.645, 7.402, 13.366], [4.949, 4.838, 6.235], [9.866, 5.074, 9.632], [9.481, 3.463, 7.333], [6.614, 1.457, 5.437], [8.233, 0.871, 7.415], [0.058, 4.29, 5.047], [7.5, 9.996, 9.535], [3.404, 4.915, 12.509], [3.59, 9.871, 9.073], [1.112, 4.947, 7.415], [1.286, 8.006, 5.767], [0.401, 0.995, 10.975], [2.171, 9.962, 9.87], [4.82, 10.1, 5.802], [6.773, 6.34, 7.2], [5.869, 3.969, 11.396], [10.441, 7.713, 9.629], [9.26, 3.594, 5.716], [5.319, 1.043, 6.292], [3.049, 2.418, 8.952], [3.7, 0.96, 8.771], [4.973, 8.717, 11.477], [9.29, 6.03, 7.398], [9.034, 8.709, 5.689], [0.013, 8.662, 5.039], [8.076, 6.075, 6.316], [2.578, 8.879, 5.379], [1.52, 6.485, 5.29], [8.101, 0.973, 5.792], [9.096, 9.651, 11.686], [2.609, 9.064, 13.291], [10.456, 10.456, 12.207], [3.889, 9.499, 12.364], [3.565, 8.89, 7.808], [4.25, 2.17, 5.896], [7.956, 2.638, 12.204], [9.047, 8.866, 15.784], [6.871, 5.422, 23.254], [8.081, 9.026, 18.4], [4.158, 5.659, 23.354], [4.34, 8.83, 19.577], [3.033, 9.691, 14.702], [2.78, 1.704, 13.379], [10.25, 3.624, 14.338], [4.275, 1.756, 23.394], [8.182, 0.307, 23.396], [8.161, 6.151, 18.172], [5.25, 3.681, 19.97], [8.592, 2.347, 19.217], [0.232, 8.992, 17.846], [6.94, 7.349, 22.568], [1.376, 3.615, 21.785], [5.237, 7.372, 23.787], [10.456, 3.539, 23.374], [0.842, 2.381, 16.95], [2.881, 8.982, 18.182], [1.608, 3.741, 18.247], [10.045, 3.84, 18.912], [3.917, 1.07, 15.034], [8.223, 1.26, 20.93], [5.686, 0.31, 15.329], [9.533, 9.129, 23.189], [2.543, 7.078, 20.334], [4.05, 5.239, 19.572], [1.451, 5.767, 17.846], [4.063, 2.852, 12.469], [7.999, 8.107, 23.961], [8.286, 6.232, 21.423], [9.149, 5.158, 22.948], [5.666, 2.005, 21.961], [1.449, 0.535, 17.991], [2.689, 2.165, 22.312], [4.869, 5.446, 21.539], [1.052, 10.121, 19.93], [2.304, 5.071, 22.791], [2.953, 0.048, 23.553], [8.458, 9.062, 21.479], [6.36, 3.927, 21.806], [6.201, 8.373, 16.542], [3.405, 9.651, 21.224], [7.855, 3.974, 20.323], [10.232, 6.818, 23.434], [4.148, 8.986, 23.024], [7.848, 7.414, 16.676], [9.529, 9.431, 19.595], [4.606, 3.706, 23.868], [5.466, 0.066, 23.514], [7.994, 3.346, 22.852], [6.964, 1.973, 18.209], [10.303, 7.4, 19.866], [9.127, 5.531, 19.69], [2.25, 4.37, 20.148], [9.36, 1.851, 22.731], [0.67, 0.044, 15.968], [0.181, 0.401, 23.341], [3.627, 4.085, 17.932], [10.21, 1.876, 15.26], [6.802, 0.166, 21.888], [1.463, 7.511, 18.682], [5.352, 10.408, 19.03], [2.852, 7.399, 23.25], [1.662, 0.269, 21.82], [1.038, 7.801, 15.738], [1.268, 6.876, 22.042], [5.773, 8.82, 21.621], [0.28, 1.927, 21.281], [0.029, 5.188, 21.393], [0.81, 8.845, 22.157], [2.322, 1.922, 19.147], [7.314, 0.614, 13.572], [4.824, 6.982, 18.926], [7.069, 0.019, 17.044], [8.112, 6.159, 15.196], [5.574, 1.511, 11.809], [10.222, 3.368, 11.96], [4.266, 5.219, 10.084], [8.403, 1.405, 15.701], [6.716, 4.611, 14.04], [10.41, 6.108, 14.358], [3.324, 1.126, 16.905], [4.76, 9.241, 9.979], [3.972, 7.794, 16.052], [4.622, 2.068, 18.606], [4.977, 2.8, 14.257], [6.553, 9.041, 11.819], [9.742, 0.801, 18.595]]}, "structure_after_r2SCAN": {"cell_angstrom": [10.5, 10.5, 29.0], "elements": "O O O Si O O Si Si O O O O O O Si O O Si Si O O O Si O O Si Si Si Si O O O Si Si O O O O O O O O O Si O Si O O O O O O Si Si Si O Si O Si O Si O O Si O Si Si O O O O O O O Hf Hf O O O Hf O O O Hf O Hf Hf O O O O Hf O Hf O O Hf O Hf O Hf O O Hf O Hf O O O O O O Hf O O O O Hf Hf Hf O O O O O Hf O Hf O O O Hf Hf Hf O O Hf O Hf O O O O O Sr O Ho O O Sr Sr O Sr Sr O O Sr Ho O O O", "tags": "01010100010011000111100111110000001010000111001100110011100000001111001121211112211112222111111121111222212212222111221122211112121121122122112111111111111111111", "positions_angstrom": [[1.491, 1.993, 8.661], [2.994, 3.125, 10.431], [9.067, 2.102, 5.156], [7.833, 9.045, 10.8], [9.126, 8.83, 7.313], [10.032, 6.152, 11.894], [10.117, 4.784, 8.037], [3.852, 3.66, 6.324], [1.049, 8.034, 7.38], [8.159, 7.476, 10.464], [8.272, 7.332, 5.313], [5.706, 0.946, 7.882], [7.174, 2.116, 9.677], [10.471, 10.252, 8.685], [5.2, 6.271, 6.939], [8.322, 10.027, 5.118], [3.523, 3.583, 7.885], [1.037, 0.616, 9.491], [3.838, 6.45, 13.103], [4.793, 6.3, 14.352], [9.863, 1.136, 13.27], [2.605, 4.09, 5.412], [10.39, 8.672, 8.316], [1.083, 9.59, 12.706], [4.595, 7.194, 11.784], [6.558, 2.744, 11.102], [-0.176, 9.557, 15.957], [9.6, 6.622, 10.453], [1.323, 4.971, 5.787], [8.034, 4.657, 5.509], [4.728, 7.453, 5.933], [4.507, 6.543, 8.386], [7.152, 0.854, 8.634], [3.943, 8.838, 6.229], [2.604, 7.553, 13.47], [4.949, 4.838, 6.235], [9.872, 5.101, 9.627], [9.481, 3.463, 7.333], [6.614, 1.457, 5.437], [8.233, 0.871, 7.415], [0.058, 4.29, 5.047], [7.482, 10.002, 9.532], [3.237, 5.07, 12.514], [3.588, 9.896, 9.077], [1.112, 4.947, 7.415], [1.286, 8.006, 5.767], [0.373, 1.038, 10.927], [2.142, 9.948, 9.825], [4.82, 10.1, 5.802], [6.773, 6.34, 7.2], [5.599, 4.048, 11.063], [10.471, 7.725, 9.625], [9.26, 3.594, 5.716], [5.319, 1.043, 6.292], [3.022, 2.459, 8.983], [3.742, 1.018, 8.932], [4.935, 8.771, 11.506], [9.29, 6.03, 7.398], [9.034, 8.709, 5.689], [0.013, 8.662, 5.039], [8.076, 6.075, 6.316], [2.578, 8.879, 5.379], [1.52, 6.485, 5.29], [8.101, 0.973, 5.792], [9.061, 9.714, 11.69], [2.57, 9.222, 13.314], [10.392, 10.58, 12.189], [3.852, 9.594, 12.369], [3.565, 8.89, 7.808], [4.25, 2.17, 5.896], [7.784, 2.964, 12.138], [8.798, 9.471, 15.439], [6.296, 6.066, 22.96], [7.7, 9.343, 18.051], [3.583, 6.303, 23.06], [3.905, 9.452, 19.381], [2.966, 9.871, 14.718], [2.729, 1.785, 13.178], [10.175, 3.933, 14.164], [3.7, 2.4, 23.099], [7.607, 0.952, 23.102], [7.65, 6.578, 17.82], [4.76, 4.351, 19.678], [8.034, 2.984, 18.955], [-0.178, 9.7, 17.616], [6.365, 7.994, 22.273], [0.801, 4.259, 21.49], [4.662, 8.016, 23.493], [9.881, 4.184, 23.079], [0.418, 2.731, 16.85], [2.451, 9.622, 18.003], [1.15, 4.22, 18.033], [9.555, 4.397, 18.649], [3.776, 1.331, 14.889], [7.605, 1.981, 20.703], [5.579, 0.714, 15.199], [8.958, 9.774, 22.895], [1.999, 7.602, 19.999], [3.491, 5.857, 19.292], [1.024, 6.225, 17.596], [3.991, 3.048, 12.364], [7.424, 8.752, 23.666], [7.71, 6.876, 21.129], [8.574, 5.803, 22.653], [5.091, 2.65, 21.666], [1.303, 0.993, 17.747], [2.114, 2.81, 22.018], [4.294, 6.09, 21.245], [0.457, 10.853, 19.639], [1.729, 5.716, 22.497], [2.378, 0.692, 23.259], [7.883, 9.707, 21.184], [5.785, 4.572, 21.511], [5.949, 8.727, 16.064], [2.805, 10.233, 20.925], [7.32, 4.614, 20.049], [9.657, 7.463, 23.139], [3.573, 9.63, 22.729], [7.614, 7.904, 16.322], [9.019, 9.973, 19.313], [4.031, 4.351, 23.574], [4.891, 0.711, 23.219], [7.418, 3.99, 22.558], [6.452, 2.671, 17.83], [9.835, 7.946, 19.486], [8.596, 6.117, 19.396], [1.741, 4.91, 19.87], [8.785, 2.495, 22.436], [0.562, 0.479, 15.675], [-0.394, 1.046, 23.047], [3.147, 4.642, 17.659], [9.979, 2.234, 15.074], [6.227, 0.81, 21.594], [0.982, 8.046, 18.279], [5.002, 11.036, 19.006], [2.277, 8.044, 22.955], [1.087, 0.914, 21.526], [0.703, 8.214, 15.863], [0.693, 7.521, 21.748], [5.198, 9.464, 21.326], [-0.305, 2.583, 20.963], [-0.528, 5.831, 21.102], [0.235, 9.49, 21.862], [2.018, 2.438, 18.933], [7.217, 0.72, 13.431], [4.282, 7.597, 18.601], [6.905, 0.62, 16.902], [8.09, 6.554, 14.964], [5.514, 1.665, 11.791], [10.112, 3.52, 11.807], [3.801, 5.427, 10.066], [8.117, 1.984, 15.452], [6.753, 4.622, 14.335], [10.376, 6.385, 14.284], [3.087, 1.605, 16.724], [4.73, 9.233, 9.991], [3.833, 7.874, 16.021], [4.251, 2.696, 18.353], [4.754, 3.098, 14.196], [6.524, 9.079, 11.822], [8.723, 1.232, 18.331]]}, "notes_on_the_results": {"known_limit": "Where our DFT code holds a lanthanide's 4f shell in the core, it uses pslibrary's PAW files with an added f projector. That projector was set by agreement with VASP, so a repeat in VASP isn't wholly independent. "}, "run_times": ["melt and quench of 2 cells with the learned potential PET-MAD, 64 runs (161 atoms): 2,515 to 6,656 s each on 4 vCPUs (AMD EPYC, Intel Xeon).", "r²SCAN relaxation in our DFT code, 128 runs (161 atoms): 128 to 1,848 s each on 16 vCPUs (AMD EPYC, Intel Xeon).", "HSE06 single point in our DFT code, 4 runs (161 atoms): 502 to 836 s each on 16 vCPUs (AMD EPYC, Intel Xeon)."]}